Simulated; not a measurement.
{"formula": "Rb2Mg3O4", "space_group": "C2/c", "property": "band gap", "method": {"name": "HSE06, without phonons or spin–orbit coupling, but for the values that name the coupling", "program": "dft", "known_error": "In our tests on four oxides of alkali or alkaline-earth metals to which it gave over 4 eV, HSE06 was 1.0 to 1.7 eV narrower than the measured band gap."}, "notes": ["HSE06's band edges were sought on its k-mesh, at points where the ground state's bands lie at or near their edges, and where its own levels pointed to a narrower gap. So a place that symmetry doesn't fix is usually taken from those bands, and is only rough.", "Coordinates of k are in the reciprocal axes of the conventional cell.", "In hindsight, the tests on four oxides probably overstate HSE06's error by about a fifth, since for Li₂O and CaO they set its indirect gap against a measured one that is probably direct. With its direct gaps for those two, HSE06 is about 0.8 to 1.35 eV too narrow."], "structure": {"cell": {"a": 15.375, "b": 6.527, "c": 5.714, "beta": 101.45}, "sites": [["Rb", "8f", 0.114, 0.1293, 0.004], ["Mg", "4e", 0, 0.488, 0.25], ["Mg", "8f", 0.1965, 0.3808, 0.5931], ["O", "8f", 0.0665, 0.348, 0.5428], ["O", "8f", 0.2409, 0.38, 0.29]], "relaxed_in": "r²SCAN", "starting_structure": "a guess, made by putting other elements into another crystal's structure, and relaxing or resizing it with learned potentials"}, "values": {"band_gap_eV": 4.6, "gap_type": "indirect", "valence_top_at": "near k = (0.01, 0, 0.23)", "conduction_bottom_at": "Γ", "least_direct_gap_eV": 4.63, "least_direct_gap_at": "Γ", "band_gap_with_spin_orbit_eV": 4.6}, "ground_state": {"method": "r²SCAN", "program": "dft", "energy_above_hull_meV_per_atom": 31, "band_gap_eV": 3.72, "magnetic_order": "none"}, "notes_on_the_results": {"notes": ["At their nearest, the two edges' k-points lie 0.26 Å⁻¹ apart.", "Spin–orbit coupling doesn't change the gap in r²SCAN on this structure, and so is taken not to change HSE06's."]}, "run_times": {"this_property": ["HSE06 single point with band energies (18 atoms, 30 k-points, bands at 5 k-points): 26 s on 16 vCPUs (Intel Xeon).", "r²SCAN+SOC single point with band energies (18 atoms, 48 k-points, with a search for the band edges over many further k-points): 22 s on 16 vCPUs (Intel Xeon).", "Together these used 13 vCPU-minutes.", "Of these, the runs added for a study of the band edges with spin–orbit coupling (methods run: r²SCAN+SOC) used 5.9 vCPU-minutes.", "A calculation may also rest on runs that weren't added for it."]}}